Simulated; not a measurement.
{"formula": "Cr3Ga", "space_group": "Pm-3n", "property": "relaxed structure and ground state", "method": {"name": "r²SCAN+rVV10", "program": "dft", "in_general": "The crystal is relaxed with density functional theory in a plane-wave PAW code, using r²SCAN+rVV10, with spin. That is r²SCAN, a meta-GGA functional, with the nonlocal rVV10 term for dispersion forces. DFT starts from a learned potential's guess (PET-MAD or PET-OMat) where that lies near the starting structure, and from the starting structure too where the guess goes far. A few collinear magnetic orders are tried wherever a moment survives, and the relaxation keeps the starting symmetry unless such an order lowers it. All this is at 0 K, for perfectly ordered crystals, without zero-point energy, spin–orbit coupling or a Hubbard U.", "caveats": ["In our tests, without rVV10, r²SCAN made most magnetic metals' net moments too large, a few by over half. A weak moment can be several times too large, and even a large one may not be real.", "r²SCAN puts the magnetic metals Cr, Fe and Co too low in energy beside many of their compounds, so one that has been made can seem unstable, most of all where that element is among its competing phases. In our tests, the formation energies of CoSb, Co₂P, Zr₂Co, HfCo₂, FeGe, FeSi and Cr₃Si lay about 0.1 to 0.2 eV per atom above measured ones, but those of Pt's alloys with Cr or Fe (CrPt₃, FePt, FePt₃ and Fe₃Pt) lay about as far below."]}, "notes": ["r²SCAN puts the magnetic metals Cr, Fe and Co too low in energy beside many of their compounds, so one that has been made can seem unstable, most of all where that element is among its competing phases. In our tests, the formation energies of CoSb, Co₂P, Zr₂Co, HfCo₂, FeGe, FeSi and Cr₃Si lay about 0.1 to 0.2 eV per atom above measured ones, but those of Pt's alloys with Cr or Fe (CrPt₃, FePt, FePt₃ and Fe₃Pt) lay about as far below.", "In our tests, without rVV10, r²SCAN made most magnetic metals' net moments too large, a few by over half. A weak moment can be several times too large, and even a large one may not be real."], "values": {"volume_Å3_per_atom": 14.11, "density_g_per_cm3": 6.64, "formation_energy_eV_per_atom": -0.003, "cohesive_energy_eV_per_atom": 3.57, "band_gap_eV": 0.0, "magnetic_order": "antiferromagnetic", "net_spin_moment_μB_per_formula_unit": 0.0, "largest_atomic_spin_moment_μB": 2.9}, "structure": {"cell": {"a": 4.833}, "sites": [["Cr", "6c", 0.25, 0, 0.5], ["Ga", "2a", 0, 0, 0]], "relaxed_in": "r²SCAN+rVV10", "starting_structure": "a measured one from the Crystallography Open Database", "before_relaxation": {"space_group": "Pm-3n", "cell": {"a": 4.652}, "sites": [["Cr", "6c", 0.25, 0, 0.5], ["Ga", "2a", 0, 0, 0]]}}, "measured": ["Measured at an unlisted temperature: a = 4.652 Å (Girgis, Journal of the Less-Common Metals 65, 1, 1979; COD 1524415). The relaxed volume is 12.1% larger."], "notes_on_the_results": {"notes": ["Relaxed Cr₃Ga: space group Pm-3n, 8 atoms in the primitive cell, 14.11 Å³ per atom, 6.64 g/cm³", "Neighbours: Cr has 10 Cr (2 at 2.42 and 8 at 2.96 Å) and 4 Ga at 2.70 Å. Ga has 12 Cr at 2.70 Å [icosahedron].", "Formation energy: −0.003 eV per atom, from antiferromagnetic bcc Cr (space group Im-3m) and α-Ga (space group Cmce).", "Magnetism: antiferromagnetic, with no net moment. Spins are opposed in all of the Cr–Cr pairs at 2.42 Å and in half at 2.96 Å. The spins form alternating (111) layers, 1.4 Å apart. The moments within atomic spheres, whose radii are about 0.4 of each atom's shortest bond and so grow with it, are Cr ±2.90 μB.", "This is the lowest state found from 25 collinear starts. On one structure close to the final one, rougher runs with fewer k-points give the states these energies in meV per Cr, by the share of Cr–Cr pairs that are opposed: this order (all at 2.42 Å and half at 2.96 Å), −495; 2/3 at 2.42 Å and 2/3 at 2.96 Å, −368; half at 2.42 Å and half at 2.96 Å, −161; none at 2.42 Å and 2/3 at 2.96 Å (1.2 to 1.9 μB on Cr), −51; parallel (0.1 μB on Cr), 0. With each relaxed and with the full k-points, this state lies 164 meV per Cr below the state without moments. The list leaves out further states, from −48 up.", "This order strains the crystal by up to 0.2% and shifts atoms by up to 0.09 Å, which is averaged out in the structure above.", "Band gap (r²SCAN+rVV10): none, so it is a metal. The density of states at the Fermi level, averaged over about 0.1 eV, is 0.41 per eV per atom."]}, "run_times": {"this_calculation": ["r²SCAN+rVV10 single point, 19 runs (8 atoms): from 7 s (500 k-points, light settings) to 29 s (500 k-points, spin-polarised, light settings) on 4 vCPUs, summing to 4.9 min.", "r²SCAN+rVV10 single point, 15 runs (spin-polarised): from 6 s (16 atoms, 6×6×6 k-mesh, light settings) to 21 s (16 atoms, 400 k-points) on 16 vCPUs, summing to 2.9 min.", "r²SCAN+rVV10 relaxation, 2 runs (8 atoms, 500 k-points): 10 s (2 steps) and 21 s (6 steps) on 4 vCPUs (Intel Xeon).", "r²SCAN+rVV10 relaxation, 8 runs (spin-polarised): from 6 s (8 atoms, 500 k-points, 5 steps) to 29 s (16 atoms, 160 k-points, 7 steps) on 16 vCPUs, summing to 2.8 min.", "r²SCAN+rVV10 single point with band energies (8 atoms, 864 k-points, bands at 213 k-points, spin-polarised): 29 s on 16 vCPUs (Intel Xeon).", "Together these used 2.0 vCPU-hours."]}}